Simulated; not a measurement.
{"formula": "Si3N4", "crystal": "β-Si3N4", "space_group": "P6_3/m", "property": "how much a point defect lowers the lattice thermal conductivity", "of": {"defect": "Fe on Si's site", "site": "6h (0.1754, 0.406, 0.25)", "charge": -1, "unpaired_electrons": 5, "guest's_distance_from_that_site_in_r²SCAN_Å": 0.06, "masses_amu": {"Fe": 55.8, "Si": 28.1}, "1e20_per_cm3_as_percent_of_the_atoms": 0.1}, "series": ["Defects on Si's site in β-Si3N4, at a charge of −1, as scatterers of heat", "Fe on Si's site in β-Si3N4, at each charge, as a scatterer of heat", "Fe on Si's site in different crystals, at a charge of −1, as a scatterer of heat"], "method": {"programs": "VASP 6.6.1 for the forces, phono3py 4.13 for three-phonon scattering and the Boltzmann equation, FourPhonon 1.3 for four-phonon scattering, and our own scripts for the sum over the three lowest branches, isotope scattering (by Tamura's formula), relaxations, force constants and T-matrix", "steps": ["The defect's spin and starting structure were taken from a separate search of ours in VASP, among several structures. By that search's energies in r²SCAN, set against HSE06's band edges, this is its stable charge for Fermi levels from 1.23 to 4.04 eV above the valence-band top, in a gap of 5.77 eV.", "It was relaxed in r²SCAN in supercells of 84 and 210 sites, and from r²SCAN's structure in HSE06 and in PBEsol in 84, each at that method's own lattice constants, in a uniform background charge, with its spin held. Its distances and stretching constants are given for the large supercell in r²SCAN, and for the small one in the other two. ", "In each of those, force constants were calculated for the guest and its first neighbours, and for any far-moved or spin-bearing atoms and their neighbours, by moves of ±0.02 Å, with symmetry used for equivalent atoms. In r²SCAN's small supercell that was done for the nearest 17 atoms, out to about the second neighbours, and every method takes the outer ones' part from there. HSE06 and PBEsol take the change from the small supercell to the large one from r²SCAN. Further out, to about 9 Å, the change in the force constants comes from the defect's strain and the pure crystal's third-order constants.", "Each phonon's rate of scattering is the T-matrix's, which holds to all orders for one defect in an endless crystal (after Mingo and others, 2010). It's averaged over the defect's orientations, multiplied by the concentration, and added to the phonon's other rates. A rate that is given for a frequency is a weighted mean over the phonons within about 12% of it, each scaled to it as the fourth power (or within about 20% and as the square, for the pure crystal's). So near a sharp resonance it can be far from the rate at that very frequency. Mass and bonds interfere, so their separate parts don't add up to the whole. A resonance here is a frequency at which one scattering channel's phase shift rises through an odd multiple of π/2, where that channel scatters as strongly as it can. It may be sharp or very broad, and is counted only if the shift goes on by at least 0.1π before it falls back. The shifts are found with the crystal's spectrum smoothed over about 0.2% of its highest frequency, so a resonance that needs a sharper feature of that spectrum, such as a flat band's edge, isn't counted. In 200 tests on coarser grids of frequencies and wavevectors, 96% gave the same result within 3%. In the others the lowest resonance moved by up to 60%, or was found on only one grid.", "The pure crystal was relaxed in each method, at 0 K and with no thermal expansion. HSE06's was relaxed in r²SCAN with the hybrid's change in the forces and stress added, as found in a supercell of 84 atoms.", "Its harmonic force constants come from moving each atom by ±0.02 Å, in r²SCAN in a supercell of 210 atoms. HSE06's and PBEsol's are those, plus the method's own difference from r²SCAN in 84 atoms. Each supercell has one k-point, away from Γ, and a cutoff of 420 eV. The dipoles' long-range part has VASP's Born charges in PBEsol, and the electronic permittivity in r²SCAN from our DFT code. It's multiplied by 1.01 in HSE06 and 0.93 in PBEsol, as fitted to their distant force constants.", "Its third- and fourth-order constants were fitted to the forces in small, randomly shaken supercells, in r²SCAN and in PBEsol. HSE06 has no fit of its own. It takes r²SCAN's, with the third order multiplied by 1.01, the ratio of the two methods' cubic forces in one shaken supercell.", "The conductivity is the lattice's alone, with three-phonon, four-phonon and natural isotope scattering, and is a mean over directions unless one is named. Relaxation times were summed over a mesh of 1,701 wavevectors, except in the three lowest branches, which our own script summed over 6,000 distinct ones that crowd towards Γ. There the three- and four-phonon rates are interpolated, with the three-phonon ones near Γ calculated on meshes two and four times as fine. For longer waves than were calculated, both are taken to fall as the square of the frequency. What the full solution of the Boltzmann equation adds to the relaxation times' result was taken from a mesh of 275 wavevectors, and the tunnelling between branches was added."], "known_error": "This method missed our pass mark against measurements at 300 K. For 11 impurities that give few free carriers, r²SCAN's added thermal resistivity is typically off by a factor of 1.6, either way, where the mark was 1.5. The worst three are off by 2.5 to 3, and the conductivity itself typically by 22%. Of 21 pairs of their samples that differ clearly, 15 are in the right order. A twelfth impurity gave no result. It's much worse for dopants that give free carriers. For five in Si, 3C-SiC and GaN, the measured added resistivity is typically four times r²SCAN's, and can be far more, probably because the carriers' own scattering is left out. So these values aren't those of a crystal with that many free carriers. The change in the force constants is cut off beyond the nearest atoms, in every method alike. Against r²SCAN's own forces for a frozen sound wave, on ten dopants, that put the bonds' part of the scattering off by about 10% in the middle of the acoustic band, and by a typical factor of 1.5 (2.7 at worst) at the lowest frequencies tested, either way. Against published calculations of 12 defects, r²SCAN's added resistivity is within 40% for nine. For three shallow dopants it's about two to four times smaller than theirs, which we haven't explained."}, "results": {"r²SCAN": {"mean_conductivity_at_300_K_without_free_carriers_W_per_m_K": {"pure": 208, "1e17 per cm³": 208, "1e18 per cm³": 203, "1e19 per cm³": 174, "1e20 per cm³": 98.0, "1e21 per cm³": 43.1}, "defects_per_cm3_that_lower_it_by": {"a tenth": 5.2e+18, "half": 8.4e+19}, "with_1e20_defects_per_cm3": {"fall_at_300_K_percent": 53, "added_thermal_resistivity_at_300_K_m_K_per_kW": 5.4, "conductivity_at_300_K_with_part_of_the_scattering_W_per_m_K": {"the change of mass alone": 154, "the change of the bonds alone": 125}, "other_conductivities_W_per_m_K": {"across c, at 300 K": {"pure": 143, "with_defects": 76.9}, "along c, at 300 K": {"pure": 337, "with_defects": 140}, "at 200 K": {"pure": 395, "with_defects": 148}, "at 400 K": {"pure": 137, "with_defects": 75.3}, "at 600 K": {"pure": 80.8, "with_defects": 52.8}, "with boundaries that limit free paths to 20 nm, at 300 K": {"pure": 25.1, "with_defects": 17.5}, "with boundaries that limit free paths to 100 nm, at 300 K": {"pure": 66.8, "with_defects": 33.2}, "with boundaries that limit free paths to 1000 nm, at 300 K": {"pure": 143, "with_defects": 57.9}}, "below_which_half_of_the_heat_is_carried_by_relaxation_times_at_300_K": {"frequency_THz": {"pure": 5.0}, "free_path_nm": {"pure": 260}}, "mean_scattering_rates_of_phonons_at_300_K_per_ns": {"2 THz": {"by_the_defects": 0.72, "by_their_mass_alone": 0.14, "by_their_bonds_alone": 0.42, "in_the_pure_crystal": 5.8}, "3 THz": {"by_the_defects": 11, "by_their_mass_alone": 1.0, "by_their_bonds_alone": 5.2, "in_the_pure_crystal": 13}, "4 THz": {"by_the_defects": 30, "by_their_mass_alone": 2.9, "by_their_bonds_alone": 8.5, "in_the_pure_crystal": 17}, "6 THz": {"by_the_defects": 200, "by_their_mass_alone": 29, "by_their_bonds_alone": 69, "in_the_pure_crystal": 37}, "8 THz": {"by_the_defects": 150, "by_their_mass_alone": 46, "by_their_bonds_alone": 130, "in_the_pure_crystal": 52}, "12 THz": {"by_the_defects": 120, "by_their_mass_alone": 34, "by_their_bonds_alone": 99, "in_the_pure_crystal": 86}}}, "lowest_resonance": {"frequency_THz": 5.3}, "the_guest's_neighbours": [{"to": "4 N", "distance_Å": 1.89, "stretching_constant_eV_per_Å2": 12.8}], "Si's_neighbours_in_the_pure_crystal": [{"to": "4 N", "distance_Å": 1.73, "stretching_constant_eV_per_Å2": 15.8}], "principal_stiffnesses_against_moving_that_atom_alone_eV_per_Å2": {"Fe": [20.6, 23.1, 27.4], "Si in the pure crystal": [33.6, 36.5, 38.8]}}, "HSE06": {"mean_conductivity_at_300_K_without_free_carriers_W_per_m_K": {"pure": 207, "1e17 per cm³": 207, "1e18 per cm³": 203, "1e19 per cm³": 173, "1e20 per cm³": 98.0, "1e21 per cm³": 43.1}, "defects_per_cm3_that_lower_it_by": {"a tenth": 5.3e+18, "half": 8.4e+19}, "with_1e20_defects_per_cm3": {"fall_at_300_K_percent": 53, "added_thermal_resistivity_at_300_K_m_K_per_kW": 5.4, "conductivity_at_300_K_with_part_of_the_scattering_W_per_m_K": {"the change of mass alone": 154, "the change of the bonds alone": 126}, "other_conductivities_W_per_m_K": {"across c, at 300 K": {"pure": 143, "with_defects": 76.9}, "along c, at 300 K": {"pure": 336, "with_defects": 140}, "at 200 K": {"pure": 391, "with_defects": 147}, "at 400 K": {"pure": 137, "with_defects": 75.6}, "at 600 K": {"pure": 81.0, "with_defects": 53.1}, "with boundaries that limit free paths to 20 nm, at 300 K": {"pure": 25.3, "with_defects": 17.8}, "with boundaries that limit free paths to 100 nm, at 300 K": {"pure": 67.2, "with_defects": 33.7}, "with boundaries that limit free paths to 1000 nm, at 300 K": {"pure": 143, "with_defects": 58.4}}, "below_which_half_of_the_heat_is_carried_by_relaxation_times_at_300_K": {"frequency_THz": {"pure": 5.0}, "free_path_nm": {"pure": 260}}, "mean_scattering_rates_of_phonons_at_300_K_per_ns": {"2 THz": {"by_the_defects": 0.71, "by_their_mass_alone": 0.14, "by_their_bonds_alone": 0.42, "in_the_pure_crystal": 6.0}, "3 THz": {"by_the_defects": 11, "by_their_mass_alone": 1.0, "by_their_bonds_alone": 5.1, "in_the_pure_crystal": 13}, "4 THz": {"by_the_defects": 30, "by_their_mass_alone": 2.9, "by_their_bonds_alone": 8.5, "in_the_pure_crystal": 17}, "6 THz": {"by_the_defects": 200, "by_their_mass_alone": 28, "by_their_bonds_alone": 67, "in_the_pure_crystal": 37}, "8 THz": {"by_the_defects": 150, "by_their_mass_alone": 45, "by_their_bonds_alone": 130, "in_the_pure_crystal": 53}, "12 THz": {"by_the_defects": 120, "by_their_mass_alone": 34, "by_their_bonds_alone": 97, "in_the_pure_crystal": 86}}}, "lowest_resonance": {"frequency_THz": 5.3}, "the_guest's_neighbours": [{"to": "4 N", "distance_Å": 1.89, "stretching_constant_eV_per_Å2": 12.8}], "Si's_neighbours_in_the_pure_crystal": [{"to": "4 N", "distance_Å": 1.73, "stretching_constant_eV_per_Å2": 16.1}], "principal_stiffnesses_against_moving_that_atom_alone_eV_per_Å2": {"Fe": [21.1, 23.6, 27.9], "Si in the pure crystal": [33.9, 37.0, 39.3]}}, "PBEsol": {"mean_conductivity_at_300_K_without_free_carriers_W_per_m_K": {"pure": 165, "1e17 per cm³": 164, "1e18 per cm³": 161, "1e19 per cm³": 140, "1e20 per cm³": 80.6, "1e21 per cm³": 35.2}, "defects_per_cm3_that_lower_it_by": {"a tenth": 5.9e+18, "half": 9.3e+19}, "with_1e20_defects_per_cm3": {"fall_at_300_K_percent": 51, "added_thermal_resistivity_at_300_K_m_K_per_kW": 6.3, "conductivity_at_300_K_with_part_of_the_scattering_W_per_m_K": {"the change of mass alone": 126, "the change of the bonds alone": 102}, "other_conductivities_W_per_m_K": {"across c, at 300 K": {"pure": 113, "with_defects": 62.8}, "along c, at 300 K": {"pure": 267, "with_defects": 116}, "at 200 K": {"pure": 306, "with_defects": 118}, "at 400 K": {"pure": 110, "with_defects": 62.5}, "at 600 K": {"pure": 65.5, "with_defects": 43.9}, "with boundaries that limit free paths to 20 nm, at 300 K": {"pure": 23.3, "with_defects": 16.4}, "with boundaries that limit free paths to 100 nm, at 300 K": {"pure": 59.0, "with_defects": 30.3}, "with boundaries that limit free paths to 1000 nm, at 300 K": {"pure": 118, "with_defects": 51.1}}, "below_which_half_of_the_heat_is_carried_by_relaxation_times_at_300_K": {"frequency_THz": {"pure": 4.9}, "free_path_nm": {"pure": 210}}, "mean_scattering_rates_of_phonons_at_300_K_per_ns": {"2 THz": {"by_the_defects": 1.0, "by_their_mass_alone": 0.17, "by_their_bonds_alone": 0.58, "in_the_pure_crystal": 7.8}, "3 THz": {"by_the_defects": 12, "by_their_mass_alone": 1.2, "by_their_bonds_alone": 5.3, "in_the_pure_crystal": 17}, "4 THz": {"by_the_defects": 38, "by_their_mass_alone": 3.2, "by_their_bonds_alone": 9.3, "in_the_pure_crystal": 21}, "6 THz": {"by_the_defects": 180, "by_their_mass_alone": 32, "by_their_bonds_alone": 86, "in_the_pure_crystal": 45}, "8 THz": {"by_the_defects": 150, "by_their_mass_alone": 38, "by_their_bonds_alone": 120, "in_the_pure_crystal": 66}, "12 THz": {"by_the_defects": 110, "by_their_mass_alone": 33, "by_their_bonds_alone": 87, "in_the_pure_crystal": 110}}}, "lowest_resonance": {"frequency_THz": 5.0}, "the_guest's_neighbours": [{"to": "2 N", "distance_Å": 1.88, "stretching_constant_eV_per_Å2": 12.7}, {"to": "2 N", "distance_Å": 1.89, "stretching_constant_eV_per_Å2": 11.8}], "Si's_neighbours_in_the_pure_crystal": [{"to": "4 N", "distance_Å": 1.74, "stretching_constant_eV_per_Å2": 15.6}], "principal_stiffnesses_against_moving_that_atom_alone_eV_per_Å2": {"Fe": [18.8, 21.6, 25.7], "Si in the pure crystal": [31.8, 35.1, 37.2]}}}, "agreement": "At 300 K, 1e20 of these defects per cm³ lower the mean conductivity by 53% in r²SCAN, 53% in HSE06 and 51% in PBEsol. So the methods agree closely on the added resistivity, whose largest value is 1.18 times the smallest. Beside that of the Si that it replaces, the guest's mean stiffness is 35% lower in r²SCAN, 34% lower in HSE06 and 36% lower in PBEsol. In every method the change of the bonds alone scatters more than that of mass. The lowest resonance is at 5.3 THz in r²SCAN, 5.3 THz in HSE06 and 5.0 THz in PBEsol.", "structure": {"host": {"cell_in_Å": {"r²SCAN": {"a": 7.605, "c": 2.906}, "HSE06": {"a": 7.598, "c": 2.902}, "PBEsol": {"a": 7.626, "c": 2.911}}, "sites_in_r²SCAN": [["Si", "6h", 0.1754, 0.406, 0.25], ["N", "2c", 0.3333, 0.6667, 0.25], ["N", "6h", 0.3303, 0.299, 0.25]], "starting_structure": "a measured one from the Crystallography Open Database"}, "the_guest's_place_in_r²SCAN_as_fractions_of_the_cell": [0.168, 0.405, 0.25], "nearby_atoms_in_r²SCAN_in_Å_from_the_guest_with_x_along_a_and_y_in_the_plane_of_a_and_b": [["Fe", 0.0, 0.0, 0.0], ["N", -0.85, -0.52, 1.61], ["N", -0.85, -0.52, -1.61], ["N", 0.28, 1.88, 0.0], ["N", 1.75, -0.74, 0.0], ["Si", 0.05, -0.01, -2.93], ["Si", 0.05, -0.01, 2.93], ["Si", -1.12, 2.79, 0.0], ["Si", -2.19, -1.52, 1.48], ["Si", -2.19, -1.52, -1.48], ["Si", 1.87, 2.44, 0.0], ["N", -2.52, 1.75, 0.0], ["Si", 2.49, -1.15, 1.45], ["Si", 2.49, -1.15, -1.45], ["N", -2.15, -2.45, 0.0]]}, "notes": {"on all the methods": ["These values are for this defect alone, spread at random, with no clusters or precipitates. The higher concentrations may be far more than the crystal can dissolve.", "A charged defect comes with free carriers or with other defects that balance its charge, and their own scattering is left out, as is any heat that carriers conduct. For a shallow dopant, the free carriers can scatter more than the dopant does.", "The charge's pull on the ions is included only within the supercell. In 16 tests in r²SCAN, carrying it on to 11 Å by Coulomb's law typically raised the added resistivity by about 10% (from −4 to +21%), so it's probably a little low here, unless other charges screen that pull. The rates at the lowest frequencies typically rose by half, and at most nearly threefold, while some others fell. In 56 more tests it moved the lowest resonance by over 10% in about a tenth, and at most by a factor of two.", "Scattering by the defect's spin, or by its hopping between equivalent distortions, is left out.", "In r²SCAN the defect has less symmetry in the small supercell than in the large one. So where HSE06 and PBEsol split neighbours or stiffnesses that are alike in r²SCAN, that's probably their small supercell's doing.", "Spin–orbit coupling is left out.", "In r²SCAN, the added resistivity at 1e20 per cm³ changes by 1.1% without the finest mesh of wavevectors, by relaxation times, and by 3.6% if the second neighbours' own force constants come from the strain alone.", "Our conductivity of pure β-Si3N4 is about twice the measured one in r²SCAN and HSE06, and 1.5 times in PBEsol. Li and others (1999) found 69 W/(m K) across c and 180 along it, in single grains of a ceramic, and Tatsumi, Togo and Tanaka (arXiv:1612.08480), who quote that, calculated nearly the same. We haven't explained the gap, though fresh force constants in PBEsol gave our own value again within 5%. So our conductivities, and the shares by which defects lower them, may be much too high.", "The pure crystal's own force constants and scattering rates were calculated once beforehand, in 600 core-hours, which the runs below leave out.", "VASP prints its BRMIX warning once in a charged cell's first, rough run, since that starts from neutral atoms' density. That one is harmless."]}, "run_times": ["r²SCAN relaxation in VASP (84 atoms): 511 s on 16 vCPUs (AMD EPYC).", "r²SCAN force constants in VASP, 6 runs (84 atoms): 1,173 to 2,103 s each on 16 vCPUs (AMD EPYC, Intel Xeon).", "the change in the force constants, and the supercell's stability, 4 runs: 2 s each on 4 vCPUs (AMD EPYC, Intel Xeon).", "r²SCAN relaxation in VASP (210 atoms): 1,839 s on 32 vCPUs (AMD EPYC).", "r²SCAN force constants in VASP, 4 runs (210 atoms): 2,755 to 4,776 s each on 32 vCPUs (AMD EPYC, Intel Xeon).", "the T-matrix, and the Boltzmann equation in phono3py, 3 runs: 168 to 216 s each on 16 vCPUs (AMD EPYC).", "the scattering's phase shifts, for any resonances, 3 runs: 88 to 97 s each on 16 vCPUs (AMD EPYC).", "HSE06 relaxation in VASP (84 atoms): 579 s on 32 vCPUs (AMD EPYC).", "HSE06 single point, with the orbitals' phases, in VASP (84 atoms): 300 s on 32 vCPUs (Intel Xeon).", "HSE06 force constants in VASP, 3 runs (84 atoms): 1,011 to 3,035 s each on 32 vCPUs (AMD EPYC, Intel Xeon).", "PBEsol relaxation in VASP (84 atoms): 258 s on 16 vCPUs (Intel Xeon).", "PBEsol force constants in VASP (84 atoms): 1,553 s on 16 vCPUs (Intel Xeon)."]}